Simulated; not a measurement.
{"formula": "SrTiO3", "space_group": "R-3c", "property": "point defect", "of": {"defect": "interstitial Ti"}, "method": {"name": "HSE06 supercell at one k-point, with the atoms held where r²SCAN left them after a search in PBEsol, and corrected for its size", "program": "VASP 6.6.1, with our DFT code for the band gap and the permittivities, and pydefect 0.10.1 for the correction", "known_error": "This sort of defect wasn't checked systematically, but donors' levels deeper than 0.1 eV were 0.3 eV from measured ones on average, and anion vacancies' 0.5 eV."}, "notes": ["VASP then ran HSE06 on four of the defect's structures and on the perfect cell, with the atoms held. Those are the states that were stable in r²SCAN or might become so, with any other spin that lay lowest in PBEsol but that neither of the two could hold, and the hybrid hasn't tested any other charge. The valence-band top is the perfect cell's highest level, moved by r²SCAN's step from its k-point to the true top, and the gap of 3.4 eV is HSE06's by our DFT code.", "Where Ti has a partly filled d or f shell, its levels are less sure, since its structures and spins come from semilocal functionals, and a hybrid too can misplace such a shell.", "Each charge's spin was chosen at a k-point that splits degenerate levels, and in PBEsol unless another came close there, so a higher one may be the true one. Only its likeliest places were calculated, so a lower one may have been missed. Only the nearest neighbours are listed, so longer bonds may be left out.", "In such a compound of Ti, HSE06's gap may be too wide as well as too narrow, and the levels' depths err with it.", "The remaining notes are on the crystal's structure and ground state.", "The gap in r²SCAN is typically 20 to 30% too narrow, by our tests."], "caution": "Some of these results are doubtful; see the notes after them.", "structure": {"cell": {"a": 5.526, "c": 13.518}, "sites": [["Sr", "6a", 0, 0, 0.25], ["Ti", "6b", 0, 0, 0], ["O", "18e", 0.4815, 0, 0.25]], "relaxed_in": "r²SCAN", "starting_structure": "a calculated one from the Open Quantum Materials Database"}, "values": {"host_band_gap_eV": 3.4, "stable_charges": null, "transition_levels": [{"charges": "+4/+3", "above_valence_band_eV": 2.62, "below_conduction_band_eV": 0.79}, {"charges": "+3/+2", "above_valence_band_eV": null, "below_conduction_band_eV": null}, {"charges": "+2/+1", "above_valence_band_eV": null, "below_conduction_band_eV": null}, {"charges": "+1/0", "above_valence_band_eV": null, "below_conduction_band_eV": null}]}, "ground_state": {"method": "r²SCAN", "program": "our DFT code", "energy_above_hull_meV_per_atom": 0, "magnetic_order": "none"}, "notes_on_the_results": {"notes": ["By its imaginary polar vibration the perfect crystal would distort at 0 K, and these numbers are for the undistorted form.", "Charges from +4 to 0 were calculated, in a supercell of 60 atoms whose images lie 9.6 Å apart. There, at one mean-value k-point, away from Γ, VASP relaxed twelve defect structures with PBEsol, and then, with r²SCAN, the best at each charge that the defect held. A relaxation stops, often at its first step in the second functional, once it is predicted to gain under 4 meV more in the first or 8 meV in the second, and that gain is counted. One that runs out of steps may have up to 50 meV left. The size correction (after Kumagai and Oba) uses a static permittivity taken as over 200. In our DFT code's perturbation theory with r²SCAN a polar vibration is imaginary, at 92i cm⁻¹, so the crystal has no static permittivity of its own, and that vibration is taken as real and very soft.", "As the Fermi level rises through the gap, the defect's charge seems to go from +4 to +3, then +2, then +1, then 0. (+4/+3) lies 2.62 eV above the valence-band top and 0.79 eV below the conduction-band bottom. (+3/+2) isn't settled: at a charge of +2, a further electron may well be held like the one before it, but this method can't show by how much. (+2/+1) isn't settled: at a charge of +2, a further electron may well be held like the one before it, but this method can't show by how much. (+1/0) isn't settled: at a charge of +1, a further electron may well be held like the one before it, but this method can't show by how much. It isn't known whether the defect can turn negative.", "Counting from the valence-band top, the study from r²SCAN's energies, in the same gap, has (+4/+3) at 2.67 eV; (+3/+2) not settled; (+2/+1) not settled; (+1/0) not settled. That study's energy at a charge of +3 isn't plain r²SCAN's, whose self-interaction tends to spread a carrier. The trapped electron's energy is taken from its orbital, as calculated in the same structure without that carrier. Not all of that study's levels are settled.", "At a charge of +4, it has 5 O at 1.80 to 2.02 Å, and one Sr atom has moved 0.8 Å away from it. At a charge of +3, with one unpaired electron and 83% of the atoms' spin on one Ti, it has 5 O at 1.87 to 2.15 Å, and one Sr atom has moved 0.8 Å away from it.", "With self-interaction taken out, the study in r²SCAN traps an electron 0.73 eV from the conduction-band bottom, at a charge of +3. Methods can differ by half an eV or more on such a carrier, even on one structure.", "These further numbers aren't settled. By HSE06's own states, at +4, +3 and +2, (+3/+2) lies 0.29 eV inside the conduction band."]}, "run_times": {"this_property": ["Our DFT code, r²SCAN single point, 2 runs (10 atoms): 6 s (4×4×4 k-mesh) and 6 s (7×7×7 k-mesh) on 4 vCPUs (AMD EPYC).", "Our DFT code, HSE06 single point (10 atoms, 4×4×4 k-mesh): 10 s on 16 vCPUs (AMD EPYC).", "Our DFT code, r²SCAN single point with band energies (10 atoms, 243 k-points, bands at 4 k-points): 7 s on 4 vCPUs (AMD EPYC).", "Our DFT code, r²SCAN DFPT Γ-point phonons, permittivity and Born charges with their ground state (10 atoms, 5×5×5 k-mesh, further k-points of its own for the field's response): 19 s on 16 vCPUs (AMD EPYC).", "pydefect, finite-size charge corrections, 25 runs: 2 to 5 s each on 4 vCPUs, summing to 71 s.", "Its runs, timed or not, include those on the perfect crystal, and the semilocal search for the defect's structures."]}}